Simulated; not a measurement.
{"formula": "Sr2GeSe4", "space_group": "P2_1", "property": "Bader charges", "method": {"name": "r²SCAN+rVV10, with Bader's analysis of the density", "program": "our DFT code", "known_error": "In our tests on over 100 crystals, our DFT code's and VASP's mean charges of an element differed by 0.01 e in the median, and by about 0.3 e at most, in perchlorates, where our DFT code's match a calculation with all the electrons."}, "notes": ["A Bader charge is not an oxidation state: in a salt it's usually smaller, and in an alloy it also counts how the atoms share the space.", "Our own script averages the atoms' charges, and gives any maximum of the density on a bond between two like atoms of a non-metal or metalloid to those atoms.", "The remaining notes are on the crystal's structure and ground state.", "The gap in r²SCAN+rVV10 is typically 20 to 30% too narrow, by our tests."], "structure": {"cell": {"a": 6.966, "b": 7.119, "c": 8.424, "beta": 107.99}, "sites": [["Sr", "2a", 0.2237, 0, 0.0549], ["Sr", "2a", 0.2555, 0.0113, 0.5646], ["Ge", "2a", 0.2275, 0.4688, 0.8034], ["Se", "2a", 0.0204, 0.7307, 0.2648], ["Se", "2a", 0.0243, 0.739, 0.7488], ["Se", "2a", 0.4112, 0.4251, 0.0855], ["Se", "2a", 0.4198, 0.4398, 0.6189]], "relaxed_in": "r²SCAN+rVV10", "starting_structure": "a calculated one from the Open Quantum Materials Database"}, "values": {"mean_charges_e": {"Sr": 1.54, "Ge": 1.02, "Se": -1.02}, "mean_basin_volumes_Å3": {"Sr": 19.8, "Ge": 14.7, "Se": 36.1}}, "ground_state": {"method": "r²SCAN+rVV10", "program": "our DFT code", "energy_above_hull_meV_per_atom": 7, "magnetic_order": "none"}, "notes_on_the_results": {"notes": ["The remaining notes are on the crystal's structure and ground state.", "The crystal lies 7 meV per atom above another structure of this formula, a measured one (COD 1536638) in space group Ama2."]}, "run_times": {"this_property": ["Our DFT code, r²SCAN+rVV10 single point with Bader charges (14 atoms, 96 k-points): 27 s on 16 vCPUs (AMD EPYC)."]}}